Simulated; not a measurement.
{"formula": "Ag2Bi2Al2S3Cl8", "space_group": "P-62c", "property": "surface energy and band edges", "of": {"face": "(1 0 -1 1)", "termination": "Ag (out of AgAl), with S (out of SCl2) at 0.27 Å, Cl at 1.19 Å, half a plane of Bi at 1.46 Å, S at 1.91 Å, BiCl at 2.34 Å, 2 Cl (out of SCl2) at 2.70 Å, Al (out of AgAl) at 2.86 Å and Cl at 3.27 Å beneath it as cut"}, "method": {"name": "r²SCAN+rVV10 on a slab", "program": "dft"}, "notes": ["The cut isn't flat, but goes round some atoms.", "The slab is bare and stoichiometric. A learned potential (PET-OMat) chose its cut and starting positions, from which r²SCAN+rVV10 relaxed it, with its middle held.", "The values leave out spin–orbit coupling.", "The remaining notes are on the crystal's structure and ground state.", "r²SCAN+rVV10 puts Cu's and Ag's filled d levels too high, so such a compound's gap is typically 1 to 2 eV too narrow, and can close.", "With spin–orbit coupling a gap in r²SCAN+rVV10 is usually too narrow, so it needn't be nearer the real one than the gap without."], "caution": "Some of these results are doubtful; see the notes after them.", "structure": {"cell": {"a": 6.892, "c": 22.016}, "sites": [["Ag", "2b", 0, 0, 0.25], ["Ag", "2c", "1/3", "2/3", 0.25], ["Bi", "4f", "1/3", "2/3", 0.6709], ["Al", "4f", "1/3", "2/3", 0.0802], ["S", "6h", 0.3794, 0.0475, 0.25], ["Cl", "4f", "1/3", "2/3", 0.5157], ["Cl", "12i", 0.099, 0.7592, 0.1165]], "relaxed_in": "r²SCAN+rVV10", "starting_structure": "a calculated one from the Materials Project", "slab": {"atoms": 68, "thickness_A": 11.5, "surface_cell": {"a": 6.89, "b": 23.07, "gamma": 81.4}}}, "values": {"surface_energy_J_per_m2": null, "ionisation_energy_eV": null, "electron_affinity_eV": null}, "ground_state": {"method": "r²SCAN+rVV10", "program": "dft", "energy_above_hull_meV_per_atom": 6, "magnetic_order": "none"}, "notes_on_the_results": {"notes": ["More than 3.5 Å below the face, neighbouring atoms move 0.5 Å against each other as the slab relaxes, so it may no longer be a piece of this crystal. So its figures are unreliable, and none is given as a value.", "The cut breaks 2.5 Ag–S (2.47 to 2.48 Å) bonds per nm², besides 2.5 Bi–Cl (3.19 Å) contacts, for the two new faces together.", "The remaining notes are on the crystal's structure and ground state.", "The ground state's band edges weren't searched for again with spin–orbit coupling, so its gap with that may be too wide."], "on_the_method": {"known_error": "None applies, since it gives no value."}}, "run_times": {"this_property": ["The learned potential PET-OMat, first guess at the structure, which DFT may not use (34 atoms): 8 s on 4 vCPUs (Intel Xeon).", "The learned potential PET-OMat, screening and relaxations of candidate slabs, 4 runs: from 3.6 min (at most 128 atoms, 1 face) to 18 min (at most 200 atoms, 9 faces) on 16 vCPUs (AMD EPYC), summing to 35 min.", "r²SCAN+rVV10 relaxation in a fixed cell, 7 runs (cell with vacuum): from 15 s (34 atoms, 9 k-points, 6 steps) to 3.9 min (136 atoms, 3 k-points, 11 steps) on 16 vCPUs, summing to 15 min.", "r²SCAN+rVV10 single point, 5 runs (34 atoms): from 14 s (4 k-points, cell with vacuum) to 52 s (15 k-points) on 4 vCPUs (Intel Xeon), summing to 3.0 min.", "r²SCAN+rVV10 single point, 6 runs (cell with vacuum): from 22 s (68 atoms, 9 k-points) to 52 s (136 atoms, 3 k-points) on 16 vCPUs (AMD EPYC), summing to 3.6 min.", "r²SCAN+rVV10 single point with band energies, 3 runs (cell with vacuum): from 97 s (68 atoms, 9 k-points, bands at 7 k-points) to 5.3 min (136 atoms, 3 k-points, bands at 10 k-points) on 16 vCPUs, summing to 11 min.", "r²SCAN+rVV10 single point with band energies, 2 runs (34 atoms, bands at 1 k-point): 23 s (9 k-points) and 26 s (16 k-points) on 4 vCPUs (Intel Xeon).", "HSE06 single point with band energies (34 atoms, 16 k-points, bands at 2 k-points): 88 s on 32 vCPUs (Intel Xeon).", "HSE06 single point (34 atoms, 4 k-points, cell with vacuum): 19 s on 16 vCPUs (AMD EPYC).", "Together these used 18 vCPU-hours.", "These runs were for 4 cuts of its faces together."]}}